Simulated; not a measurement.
{"formula": "Ba2YWO6", "space_group": "P4_2/m", "property": "electric field gradients and quadrupole couplings", "method": {"name": "r²SCAN+U (U = 3 eV on W)", "program": "dft", "known_error": "These runs use the DFT code's usual PAW data, as the ground state did."}, "notes": ["The gradients are for atoms at rest. Vzz is the tensor's principal value of largest size. A coupling is the size of eQVzz/h, for the isotope's tabulated quadrupole moment Q (Stone, IAEA, INDC(NDS)-0833, 2021). A site's number counts its element's sites in the structure's order.", "Spin–orbit coupling is left out, which can move the gradients at and beside W. In our tests it moved some heavy elements' by next to nothing, and Bi's in Bi₂Se₃ by over half.", "We haven't compared a gradient at W with measurement, so the known error doesn't cover it.", "The gradients are those of the magnetic state, whose order, uneven filling of the orbitals or slight distortion can give a site a gradient or an asymmetry that the structure's symmetry forbids. Where it makes a site's atoms differ, the largest is given. An NQR line leaves out the hyperfine field of that order, which would split it.", "The remaining notes are on the crystal's structure and ground state.", "The crystal's structure is within 0.1 Å of space group I4/m.", "The gap in r²SCAN+U may be too narrow, but a U on Mo or W can also open a gap in a crystal that is really a metal.", "The magnetic orders were compared without spin–orbit coupling, which is strong on W, and can change which is lowest.", "r²SCAN+U can choose the wrong magnetic order, or give one to a crystal that really has none.", "A U can give moments to a compound with one d electron that really has none, as it does the metal SrVO₃, and VO₂, whose ions really pair.", "With a U, an order of the d orbitals can distort a crystal far more than it really does."], "caution": "Some of these results are doubtful; see the notes after them.", "values": {"sites": {"Ba1": {"Vzz_1e21_V_per_m2": -0.035, "asymmetry": 0.0, "isotope": "137Ba", "quadrupole_coupling_size_MHz": 0.201, "highest_NQR_line_MHz": 0.1}, "Ba2": {"Vzz_1e21_V_per_m2": 0.57, "asymmetry": 0.0, "isotope": "137Ba", "quadrupole_coupling_size_MHz": 3.28, "highest_NQR_line_MHz": 1.64}, "Y": {"Vzz_1e21_V_per_m2": 5.29, "asymmetry": 0.49}, "W": {"Vzz_1e21_V_per_m2": 13.8, "asymmetry": 0.17}, "O1": {"Vzz_1e21_V_per_m2": -1.71, "asymmetry": 0.85, "Vzz_axis": "at right angles to c", "isotope": "17O", "quadrupole_coupling_size_MHz": 1.06, "highest_NQR_line_MHz": 0.287}, "O2": {"Vzz_1e21_V_per_m2": -1.96, "asymmetry": 0.44, "Vzz_axis": "along c", "isotope": "17O", "quadrupole_coupling_size_MHz": 1.21, "highest_NQR_line_MHz": 0.352}, "O3": {"Vzz_1e21_V_per_m2": -0.136, "asymmetry": 0.61, "Vzz_axis": "at right angles to c", "isotope": "17O", "quadrupole_coupling_size_MHz": 0.084, "highest_NQR_line_MHz": 0.024}}}, "structure": {"cell": {"a": 5.934, "c": 8.49}, "sites": [["Ba", "2e", 0, 0, 0.25], ["Ba", "2f", 0.5, 0.5, 0.25], ["Y", "2c", 0, 0.5, 0], ["W", "2d", 0, 0.5, 0.5], ["O", "4i", 0, 0.5, 0.2625], ["O", "4j", 0.2436, 0.2203, 0], ["O", "4j", 0.2885, 0.7533, 0]], "relaxed_in": "r²SCAN+U (U = 3 eV on W)", "starting_structure": "a calculated one from the Materials Project"}, "ground_state": {"method": "r²SCAN+U", "program": "dft", "energy_above_hull_meV_per_atom": 0, "magnetic_order": "ferromagnetic", "kind_of_order_is_decided_in_this_method": false}, "notes_on_the_results": {"notes": ["Where the asymmetry is near 1, Vzz's sign and axis say little.", "The remaining notes are on the crystal's structure and ground state.", "The crystal's relaxation began in space group Pn-3 with 40 atoms in the primitive cell, and didn't keep that symmetry.", "The lowest calculated mixture of competing phases rests on the fitted energy of W, with which that metal's compounds are usually off by 0.1 eV for each of its atoms, and seldom by over 0.3. Alloys and other metal-rich compounds of W are left out in r²SCAN+U, and one of them might lower the mixture.", "The magnetic order is undecided, since the lowest states are too close to rank with confidence.", "The gap depends on the order: in r²SCAN+U and on the same k-points, another state, with opposed spins and no net moment, has a gap that is 0.21 eV wider.", "The electrons with a U may settle in several states, and this is the lowest that a search found in this cell."]}, "run_times": {"this_property": ["r²SCAN+U single point with electric field gradients (40 atoms, 96 k-points, spin-polarised): 4.3 min on 16 vCPUs (Intel Xeon)."]}}